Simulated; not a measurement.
{"formula": "ZrB2", "space_group": "P6/mmm", "property": "dilute substitutional solute", "of": {"solute": "Hf", "on_the_site_of": "Zr"}, "method": {"name": "r²SCAN supercell, relaxed in a fixed cell and corrected for its strain", "program": "dft", "known_error": "In pure non-magnetic metals, plain r²SCAN missed 22 measured heats of solution by 0.13 eV on average and up to 0.5, 32 changes of volume by 0.6 Å³ and up to 3.8, with transition metals' the worst, and 18 bindings with a vacancy by 0.07 eV and up to 0.2, and all three heats at saturation were 0.3 to 0.7 eV too high; no compound was checked."}, "notes": ["One atom of Hf took the place of one of Zr in a supercell of 81 atoms that repeats every 9.5 Å, and the atoms were relaxed in the fixed cell."], "values": {"replaces": "Zr", "heat_of_solution_from_its_element_eV": -3.2, "chemical_potential_of_the_replaced_atom_for_that_heat_from_its_element_eV": -3.19, "heat_of_solution_at_saturation_eV": 0.01, "change_of_volume_Å3_per_solute_atom": -1.2, "strongest_binding_with_a_neighbouring_vacancy_that_is_not_rare_at_that_chemical_potential_eV": 0.04, "that_vacancy_is_of": "Zr"}, "structure": {"cell": {"a": 3.168, "c": 3.551}, "sites": [["Zr", "1a", 0, 0, 0], ["B", "2d", "1/3", "2/3", 0.5]], "relaxed_in": "r²SCAN", "starting_structure": "a measured one from the Crystallography Open Database"}, "ground_state": {"method": "r²SCAN", "program": "dft", "energy_above_hull_meV_per_atom": 0, "magnetic_order": "none"}, "notes_on_the_results": {"notes": ["Its heat of solution on Zr is −3.20 eV, counted from hcp Hf (space group P6_3/mmc), so dissolving it gives off heat. That is for the growth of the host that favours the solute most, with a chemical potential, counted from the element at 0 K, of −3.19 eV for Zr, in equilibrium with elemental B. At saturation the heat on Zr is 0.01 eV, with chemical potentials, counted from the elements at 0 K, of −0.04 eV for Hf and −0.02 eV for Zr, in equilibrium with solid HfB₂ from the Materials Project. With little or no cost even then, it may dissolve far beyond the dilute limit, or form a compound that isn't listed. The other elements' sites weren't calculated, and may be cheaper.", "Relaxing moves the nearest atoms: 12 B by 0.01 Å inwards. The Hf stays on the site, and as nearest neighbours has 12 B at 2.54 Å. By the cell's stress and the host's bulk modulus, each atom of Hf would shrink the crystal by 1.2 Å³, or 12% of a mean atom's volume. This state has no moments, and no run started with one on the solute.", "Its binding energy with a vacancy of Zr at 3.55 Å is 0.04 eV, so they attract. There the Hf, which is on Zr, moves 0.01 Å away from the empty site. With other neighbours it is 0.01 eV for Zr at 3.17 Å and −0.01 eV for B at 2.55 Å. Each is counted from the solute and the vacancy in cells of their own, with every cell corrected for its strain. A lone vacancy takes 2.25 eV on Zr and 3.43 eV on B, in the growth for which the heat of solution is given. A kind that takes over 0.3 eV more than the cheapest is rare, and its binding doesn't count.", "No site between the atoms was calculated. Each cell was relaxed again after the Hf, or a lone vacancy's neighbour, had been pushed 0.3 Å off its place, so that no symmetry could hold it. That gained no more than 0.02 eV. A lower form may still have been missed. Zero-point motion and the entropy of vibrations are left out."]}, "run_times": {"this_property": ["Choice of a supercell: 4 s on 16 vCPUs (AMD EPYC).", "r²SCAN single point, 3 runs (3 atoms, 18×18×18 k-mesh): 7 to 8 s each on 4 vCPUs (AMD EPYC), summing to 22 s.", "r²SCAN single point, 12 runs: from 21 s (81 atoms, 3×3×3 k-mesh, spin-polarised) to 2.6 min (80 atoms, 6×6×6 k-mesh) on 16 vCPUs (AMD EPYC), summing to 12 min.", "r²SCAN relaxation in a fixed cell, 18 runs (3×3×3 k-mesh): from 15 s (81 atoms, 3 steps) to 62 s (80 atoms, 5 steps) on 16 vCPUs (AMD EPYC), summing to 11 min.", "Together these used 6.2 vCPU-hours.", "Its runs, timed or not, include those on the perfect crystal, but not any shared ones behind its elements' energies and its competing phases."]}}